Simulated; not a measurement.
{"formula": "CaAs2P", "space_group": "P-1", "property": "Bader charges", "method": {"name": "r²SCAN, with Bader's analysis of the density", "program": "our DFT code", "known_error": "In our tests on over 100 crystals, our DFT code's and VASP's mean charges of an element differed by 0.01 e in the median, and by about 0.3 e at most, in perchlorates, where our DFT code's match a calculation with all the electrons."}, "notes": ["A Bader charge is not an oxidation state: in a salt it's usually smaller, and in an alloy it also counts how the atoms share the space.", "Our own script averages the atoms' charges, and gives any maximum of the density on a bond between two like atoms of a non-metal or metalloid to those atoms.", "Electrons between the atoms, as in an electride, count as an atom's unless the density has a maximum there."], "caution": "The crystal's structure or ground state is in some doubt; see the notes after the results.", "structure": {"cell": {"a": 5.846, "b": 5.788, "c": 5.871, "alpha": 80.14, "beta": 69.26, "gamma": 75.82}, "sites": [["Ca", "2i", 0.1449, 0.1865, 0.1474], ["As", "2i", 0.2845, 0.1018, 0.6062], ["As", "2i", 0.3151, 0.6414, 0.1113], ["P", "2i", 0.3049, 0.5022, 0.5103]], "relaxed_in": "r²SCAN", "starting_structure": "a calculated one, made by putting other elements into a structure from the Materials Project or the Crystallography Open Database and relaxing it with the learned potential PET-OMat"}, "values": {"mean_charges_e": {"Ca": 1.45, "As": -0.57, "P": -0.3}, "mean_basin_volumes_Å3": {"Ca": 14.3, "As": 27.2, "P": 20.8}}, "ground_state": {"method": "r²SCAN", "program": "our DFT code", "energy_above_hull_meV_per_atom": 5, "magnetic_order": "none"}, "notes_on_the_results": {"notes": ["The remaining notes are on the crystal's structure and ground state.", "The ground state's bands, in r²SCAN, touch or overlap only slightly, and that functional can close a real gap."]}, "run_times": {"this_property": ["Our DFT code, r²SCAN single point with Bader charges (8 atoms, 560 k-points): 16 s on 16 vCPUs (AMD EPYC)."]}}